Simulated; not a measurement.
{"title": "Selective deposition: binding and first reactions of Ru(dmbd)(CO)₃ [tricarbonyl(2,3-dimethylbutadiene)ruthenium] on bare cubic TaN(100), distorted", "notation": "A star marks what is bound to the surface. dmbd is 2,3-dimethylbutadiene and CO is carbonyl.", "series": [{"series": "Selective deposition: Ru(dmbd)(CO)₃ [tricarbonyl(2,3-dimethylbutadiene)ruthenium] on each surface", "what_changes": "the surface"}, {"series": "Selective deposition: each precursor on bare cubic TaN(100), distorted", "what_changes": "the precursor"}], "method": {"slab": "The slab was cut from the bulk crystal, with 3 atomic layers. The lowest is held at the bulk's places. The best arrangements from annealing with the learned potential PET-MAD-S were at most 0.01 eV lower in DFT. For this record DFT relaxed all but the 32 held atoms of the slab's 96 (Ta₄₈N₄₈), in a periodic cell of 12.41 by 12.41 Å at 90° (1.54 nm²) that is 27.5 Å high.", "dft": "Plane-wave PAW DFT, with a cutoff of 540 eV (around which the plane waves fade out), a 3×3 mesh of k-points centred on Γ, Gaussian smearing of 0.2 eV and a dipole correction. Each gas is one molecule in a box, at the same cutoff. Structures were converged on r²SCAN+rVV10's own forces, to 0.03 eV/Å unless a doubt says otherwise, by our optimiser, in which a learned potential only chooses the next point. Each energy is then a single point with a search for lower electronic states, magnetic ones included. The values in optB88-vdW, rev-vdW-DF2 and RPBE are such single points on r²SCAN+rVV10's structures, and not those methods' own minima or saddles. RPBE has no dispersion term, so can put a state that dispersion binds, as it does a large adsorbed molecule, far too high.", "search_for_poses": "Poses of the whole molecule were proposed by the learned potential PET-MAD-S 1.6.0 and another learned potential, from 240 starts and by brief heating. DFT relaxed 7 of the lowest. The bound state is the lowest that stayed whole, of those and of the reactions' own starts, and a lower one may exist.", "search_for_reactions": "The sorts of reaction were chosen by rule, from the molecule's groups and the face's sites. Each was searched with the potential PET-MAD (PET-MAD-S 1.6, learned from r²SCAN without spin), with D3(BJ) added, from many docked starts at a few sites of each kind and from the lowest poses, by climbing from half-made bonds and by driving them. It would flatten this face, so its forces on the face's atoms were shifted to vanish at DFT's structure. DFT followed the likeliest paths of the likeliest sorts, going by their tops and by how firmly their products are held. A product is its own path's, and a lower one may lie at another site. A saddle has a negative curvature in DFT, and was followed down on both sides. No barrier was searched for between the gas, the bound state and a path's own start. A lower path, or another reaction altogether, may exist.", "warnings": "The optimiser's points go through the program's interface for dynamics, which can warn of a trajectory's energy whenever the search jumps to an unrelated structure. A real change of electronic state at a given structure shows against its single point, and is then listed as a doubt.", "states": "All of these are r²SCAN+rVV10's, unless a key names another method. An atom's number is its place in the cell, and a bonded neighbour is any atom within about 1.3 times the sum of the covalent radii, which at a saddle can be a mere contact. Energies count from the surface before the step, with any arriving gas far away. An imaginary wavenumber is from DFT's curvature along a direction that the optimiser's model gave, so its size is a lower limit. Atoms' moments are Hirshfeld's. Where a molecule has no bound empty level, its LUMO is a state of its box. A d band's centre is taken from 10 eV below the Fermi level to 5 eV above. The dipole is the whole cell's, and is positive where its positive end is on top. Lists of vibrations hold the other atoms still, and so can give a smaller imaginary one. Positions are those of the molecule and the atoms that hold it, with the vacuum along +z."}, "known_errors": ["This method's transition states missed our check against measurements: r²SCAN+rVV10 put 18 of 19, mostly of small molecules on silicon and metals, lower against the gas than experiments do, and was off by 0.38 eV on average (76% of their mean size, or 3.7 decades in a rate at 250 °C), and rev-vdW-DF2 by 0.30 eV (59%). A second check judged r²SCAN+rVV10's mean errors by pass marks that we fixed beforehand. Its measurements are mostly of small molecules, and its desorptions mostly of weakly bound ones, near 200 K. The 55 free-energy barriers to desorption from metals were 22% off, mostly too high, which passes, but is no better than guessing one value for all (rev-vdW-DF2 was 30% off, mostly too low, and misses). Without Au and Ag r²SCAN+rVV10's error is 32%, which would miss. The 31 on bare oxides and graphite were 18% off, which passes (rev-vdW-DF2 was 29% off, and misses). The 20 prefactors of desorption were 1.5 decades off, mostly too high, which only just passes, but is no better than guessing one value for all. The 16 free-energy barriers to a first reaction on metals were 26% off, mostly too low, which misses (rev-vdW-DF2 was 26% off, mostly too low, and misses). The 14 free-energy barriers to a layer's decomposition on metals were 51% off, mostly too high, which misses, and is no better than guessing one value for all (rev-vdW-DF2 was 50% off, and misses). The worst was four times too high, in a perfect layer that left its fragments no free site, and 3 more layers gave no value. The 10 chances that a precursor reacts at a collision were 4.2 decades off, too high in 8, which misses, and is no better than guessing one value for all (rev-vdW-DF2 was 4.0 decades off, too high in 8, and misses). About half of those references are our estimates from the dose that saturates a face, whereas the calculation is for its best site. The 12 chances that H₂ or CH₄ reacts at a collision with a metal were 1.6 decades off, too high in 12, which passes (rev-vdW-DF2 was 1.0 decades off, too high in 10, and passes). The 43 full layers' densities were 27% off, which misses. On metals the outcome was right for 42 of 43 molecules that react on heating, and 18 of 27 that leave whole, which misses. Another 5 of its slowest cases hadn't ended. No rate was checked for a precursor of Mo, Ru or Hf, on a native oxide, or for any precursor on a layer.", "In r²SCAN+rVV10, 39 bound states moved by 0.02 eV on average (1% of the binding), and by 0.2 eV at most. The tops of 34 fastest reactions moved by 0.11 eV (11% of the barrier): four were lower by 0.1 to 0.5 eV, and three were higher, the worst by 0.8 and 1.2 eV. Once a slower reaction's top fell by 0.5 eV, which made it the fastest. Both searches share their potentials and their rules for sites, so they can miss the same path.", "Outside the rates, energies are electronic ones, extrapolated to no smearing, with no zero-point, thermal or entropy terms and no spin–orbit coupling. They hold for this slab and coverage, and the slab's size wasn't varied for this case.", "The face is one ideal slab, without steps, defects or impurities other than any that its description names, and it carries one such molecule in each cell.", "These are calculated steps on ideal slabs, and no forecast of whether or where a film grows, even where the methods agree. A rule that we built on such steps called 22 of 50 published cases of selective deposition rightly (44%), where always saying “no selectivity” gets 25.", "The TaN(100) slab isn't in its lowest form. The values here count from the slab as it was prepared, unless they say otherwise. We didn't test whether a state has taken a lower form.", "Our TaN(100) has only three planes, which may be too few. "], "doubts": ["Real cubic TaN has vacancies. This perfect, thin slab distorts, which lifts one top N in four and lowers the energy by about 0.17 eV for each top Ta. That pattern is this cell's, not a measured one, and an adsorbate can change it.", "Some of these results are doubtful; see the notes after them."], "binding": {"value": {"quantity": "adsorption energy, which is negative where it binds. With its sign turned it's the barrier to desorption, if none lies in the way of adsorption", "eV": {"r²SCAN+rVV10": -3.55, "optB88-vdW": -3.02, "rev-vdW-DF2": -2.61, "RPBE": -0.73}, "agreement": "The slab's 3 methods with dispersion agree on the sign, and span 0.94 eV, or 26% of r²SCAN+rVV10's value. RPBE, without dispersion, has the same sign as r²SCAN+rVV10."}, "relaxed_poses_above_the_lowest_in_r²SCAN+rVV10_eV": "0.00, 0.26, 0.42, 0.51 (it reacted), 0.53, 0.53 (it reacted), 0.57 (it reacted). These are the relaxations' own energies, before any search for a lower magnetic state.", "held_by": "5 bonds between its C and the face's Ta and 2 bonds between its O and the face's Ta", "shortest_distances_Å": {"its C to the face's Ta": 2.2, "its O to the face's Ta": 2.14}, "its_most_stretched_bond": "Ru–C, by 47%", "states": {"the surface alone": {"bonded_neighbours_Å": {"Ta70": "N54 2.12, N81 2.15, N82 2.19, N85 2.20, N86 2.38", "Ta74": "N58 2.12, N90 2.15, N89 2.19, N86 2.20, N85 2.38"}, "bader_charges_e": {"Ta70": 1.83, "Ta74": 1.82}, "moments_muB": {"cell": 0.01, "Ta70": -0.02, "Ta74": 0.04}, "work_function_eV": 3.34, "d_band_centres_from_the_fermi_level_eV": {"Ta70": -0.02, "Ta74": -0.01}, "dipole_e_Å": 0.37}, "the free molecule": {"bonded_neighbours_Å": {"Ru97": "C116 1.91, C114 1.91, C118 1.91, C103 2.20, C98 2.20, C101 2.21, C99 2.21", "C98": "H105 1.08, H104 1.08, C99 1.44, Ru97 2.20", "C114": "O115 1.15, Ru97 1.91"}, "bader_charges_e": {"Ru97": 0.87, "C98": -0.16, "C114": 0.99}, "homo_lumo_gap_eV": {"r²SCAN+rVV10": 4.22}}, "the bound molecule": {"bonded_neighbours_Å": {"Ta70": "N82 2.25, N81 2.25, N86 2.34, N85 2.36, N54 2.53, C114 2.25, C118 2.27", "Ta74": "N58 2.00, N85 2.05, N86 2.06, N89 2.63, N90 2.74, C98 2.20", "Ru97": "C118 1.87, C116 1.89, C114 1.90, C101 2.21, C103 2.24, C99 2.44", "C98": "H104 1.10, H105 1.10, C99 1.49, Ta74 2.20", "C114": "O115 1.25, Ru97 1.90, Ta70 2.25, Ta71 2.76"}, "bader_charges_e": {"Ta70": 1.92, "Ta74": 2.19, "Ru97": 0.7, "C98": -0.42, "C114": 0.35, "sum over the atoms from the gas": -1.98}, "moments_muB": {"cell": -0.36, "Ta70": 0.0, "Ta74": -0.01, "Ru97": 0.0, "C98": 0.0, "C114": 0.0}, "work_function_eV": 3.8, "dipole_e_Å": -0.11}}, "vibrations": {"method": "r²SCAN+rVV10, harmonic, with imaginary wavenumbers written as negative", "moving_atoms": "C9H10O3Ru", "zero_point_energy_less_the_reactants_eV": -0.05, "wavenumbers_per_cm": [3203, 3127, 3121, 3118, 3087, 3037, 3009, 3008, 2965, 2946, 2006, 1504, 1490, 1484, 1479, 1465, 1453, 1436, 1428, 1404, 1400, 1383, 1321, 1223, 1174, 1054, 1045, 1031, 1002, 994, 971, 896, 873, 756, 722, 679, 601, 586, 574, 570, 548, 524, 497, 489, 487, 471, 458, 434, 417, 406, 385, 363, 345, 325, 312, 233, 221, 203, 181, 177, 150, 148, 132, 118, 83, 72, 53, 46, 36]}, "positions_Å": "N54 7.72 7.76 8.24; N58 10.88 7.76 8.97; Ta69 7.68 4.68 10.27; Ta70 7.67 7.78 10.78; Ta71 7.75 10.93 10.28; Ta74 10.43 7.73 10.92; N81 6.11 6.22 10.34; N82 6.11 9.32 10.28; N85 9.30 6.12 10.36; N86 9.33 9.38 10.37; N89 12.44 6.11 10.39; N90 12.48 9.46 10.33; Ru97 8.22 7.76 13.56; C98 11.38 7.82 12.90; C99 10.53 8.48 13.93; C100 10.74 9.96 14.06; C101 9.92 7.74 14.98; C102 9.73 8.33 16.35; C103 9.54 6.38 14.73; H104 11.63 6.78 13.18; H105 12.32 8.38 12.79; H106 9.94 10.47 14.58; H107 11.69 10.17 14.57; H108 10.82 10.42 13.06; H109 9.43 9.37 16.33; H110 10.68 8.26 16.89; H111 8.99 7.77 16.91; H112 9.09 5.83 15.55; H113 10.10 5.77 14.03; C114 7.79 9.25 12.47; O115 7.73 10.50 12.37; C116 7.04 8.10 14.99; O117 6.22 8.30 15.77; C118 7.73 6.30 12.49; O119 7.63 5.06 12.37"}, "notes_on_the_binding": ["In optB88-vdW the atoms' moments differ much from r²SCAN+rVV10's in the surface alone and the bound molecule.", "In rev-vdW-DF2 the atoms' moments differ much from r²SCAN+rVV10's in the surface alone and the bound molecule.", "In RPBE the atoms' moments differ much from r²SCAN+rVV10's in the surface alone."], "reactions": [{"sort": "scission of one of its C–H bonds on the face's metal atoms", "equation": "Ru(dmbd)(CO)₃ → C₉H₉O₃Ru* + H*, by C–H scission, on the face's metal atoms", "reacting_bonds": {"where_the_path's_search_began": "at a C bonded to one C, two H and one Ru, over one Ta atom", "bonds_to_break": ["C98–H105"], "pairs_that_the_search_drew_together": ["H105–Ta74", "C98–Ta74"]}, "outcome": "One saddle was found on the path.", "doubts": ["Some of these results are doubtful; see the notes after them."], "values": [{"quantity": "barrier, from the bound molecule to the highest saddle", "eV": {"r²SCAN+rVV10": 1.33, "optB88-vdW": 1.12, "rev-vdW-DF2": 0.91, "RPBE": 1.21}, "agreement": "The slab's 3 methods with dispersion span 0.42 eV, or 32% of r²SCAN+rVV10's value."}, {"quantity": "energy of the highest saddle, from the reactants apart", "eV": {"r²SCAN+rVV10": -2.21, "optB88-vdW": -1.89, "rev-vdW-DF2": -1.71, "RPBE": 0.48}, "agreement": "The slab's 3 methods with dispersion agree on the sign, and span 0.50 eV, or 23% of r²SCAN+rVV10's value. RPBE, without dispersion, has the opposite sign to r²SCAN+rVV10."}, {"quantity": "reaction energy with all the products on the surface, from the reactants apart", "eV": {"r²SCAN+rVV10": -3.21, "optB88-vdW": -2.85, "rev-vdW-DF2": -2.67, "RPBE": -0.34}, "agreement": "The slab's 3 methods with dispersion agree on the sign, and span 0.54 eV, or 17% of r²SCAN+rVV10's value. RPBE, without dispersion, has the same sign as r²SCAN+rVV10."}], "notes": ["In optB88-vdW the atoms' moments differ much from r²SCAN+rVV10's in the surface before the step, the path's start, the saddle and the path's end.", "In rev-vdW-DF2 the atoms' moments differ much from r²SCAN+rVV10's in the surface before the step, the path's start, the saddle and the path's end.", "In RPBE the atoms' moments differ much from r²SCAN+rVV10's in the surface before the step, the path's start, the saddle and the path's end."], "states": [{"state": "the path's start", "is": "a minimum", "energy_eV": -3.37, "lengths_Å": {"C98–H105": 1.11, "H105–Ta74": 2.7, "C98–Ta74": 2.24}, "bonded_neighbours_Å": {"Ta74": "N86 2.15, N85 2.16, N90 2.22, N89 2.26, N58 2.32, C98 2.24", "C98": "H104 1.10, H105 1.11, C99 1.51, Ta74 2.24", "H105": "C98 1.11"}, "bader_charges_e": {"Ta74": 2.17, "C98": -0.36, "H105": -0.04, "sum over the atoms from the gas": -2.02}, "moments_muB": {"cell": 0.14, "Ta74": 0.0, "C98": 0.0, "H105": 0.0}, "work_function_eV": 3.92, "dipole_e_Å": -0.17, "other_bonds_since_the_reactants": "Ta69–C118, Ta69–O119, Ta70–C114, Ta70–C118, Ta71–C114 and Ta71–O115 formed, and Ta36–N95, N54–Ta70 and Ru97–C98 parted"}, {"state": "the saddle", "is": "a saddle", "energy_eV": -2.21, "lengths_Å": {"H105–Ta74": 1.83, "C98–Ta74": 2.1}, "imaginary_wavenumber_per_cm": 644, "bonded_neighbours_Å": {"Ta74": "H105 1.83, C98 2.10, N90 2.19, N85 2.19, N89 2.20, N86 2.22, N58 2.48", "C98": "H104 1.10, C99 1.44, Ta74 2.10, Ru97 2.50", "H105": "Ta74 1.83"}, "bader_charges_e": {"Ta74": 2.3, "C98": -0.46, "H105": -0.24, "sum over the atoms from the gas": -2.03}, "moments_muB": {"cell": -0.66, "Ta74": -0.01, "C98": 0.0, "H105": 0.0}, "work_function_eV": 3.56, "dipole_e_Å": 0.15, "other_bonds_since_the_reactants": "Ta69–C118, Ta69–O119, Ta70–C114, Ta70–C118, Ta71–C114 and Ta71–O115 formed, and Ta36–N95 parted"}, {"state": "the path's end", "is": "a minimum", "energy_eV": -3.21, "lengths_Å": {"C98–H105": 3.29, "H105–Ta74": 3.59, "C98–Ta74": 2.17}, "bonded_neighbours_Å": {"Ta74": "N85 2.14, N86 2.15, N89 2.24, N90 2.26, N58 2.34, C98 2.17", "C98": "H104 1.09, C99 1.44, Ta74 2.17, Ru97 2.32", "H105": "Ta78 1.78"}, "bader_charges_e": {"Ta74": 2.18, "C98": -0.54, "H105": -0.47, "sum over the atoms from the gas": -2.26}, "moments_muB": {"cell": 0.3, "Ta74": 0.0, "C98": 0.0, "H105": 0.0}, "work_function_eV": 3.7, "dipole_e_Å": 0.0, "other_bonds_since_the_reactants": "Ta69–C118, Ta69–O119, Ta70–C114, Ta70–C118, Ta71–C114, Ta71–O115 and Ta78–H105 formed, and Ta36–N95 parted"}], "vibrations_at_its_top": {"method": "r²SCAN+rVV10, harmonic, with imaginary wavenumbers written as negative", "moving_atoms": "C9H10O3RuTa", "zero_point_energy_less_the_reactants_eV": -0.19, "wavenumbers_per_cm": [3188, 3130, 3121, 3107, 3090, 3025, 3020, 3013, 2959, 2011, 1570, 1500, 1496, 1491, 1486, 1462, 1456, 1444, 1404, 1400, 1377, 1343, 1266, 1238, 1115, 1041, 1036, 1003, 1003, 976, 926, 883, 774, 755, 719, 658, 600, 578, 570, 559, 556, 503, 493, 483, 478, 469, 458, 453, 410, 384, 373, 356, 347, 301, 237, 212, 201, 186, 173, 166, 148, 132, 122, 114, 107, 102, 91, 62, 48, 46, 42, -642]}, "positions_Å": {"the saddle": "N58 10.85 7.59 8.19; Ta69 7.76 4.73 10.26; Ta70 7.79 7.75 10.76; Ta71 7.78 10.91 10.27; Ta74 10.97 7.74 10.67; N85 9.42 6.22 10.33; N86 9.38 9.26 10.35; N89 12.42 6.12 10.35; N90 12.39 9.35 10.28; Ru97 8.18 7.75 13.59; C98 10.52 7.63 12.72; C99 10.31 8.48 13.86; C100 10.75 9.92 13.77; C101 9.81 7.91 15.07; C102 9.70 8.69 16.35; C103 9.37 6.54 15.03; H104 10.62 6.57 12.98; H105 12.02 7.79 12.16; H106 10.31 10.56 14.53; H107 11.84 9.98 13.84; H108 10.46 10.34 12.79; H109 9.41 9.73 16.18; H110 10.67 8.69 16.86; H111 8.97 8.23 17.01; H112 8.88 6.17 15.92; H113 9.93 5.78 14.50; C114 7.81 9.23 12.43; O115 7.75 10.48 12.36; C116 6.77 8.11 14.81; O117 5.88 8.29 15.51; C118 7.80 6.25 12.51; O119 7.69 5.02 12.38", "the path's end": "N58 10.85 7.57 8.05; Ta69 7.75 4.79 10.26; Ta70 7.74 7.78 10.76; Ta71 7.78 10.91 10.26; Ta74 10.84 7.78 10.37; Ta78 13.99 7.71 10.41; N85 9.38 6.23 10.27; N86 9.33 9.31 10.32; N89 12.38 6.15 10.42; N90 12.46 9.35 10.40; Ru97 8.54 7.78 13.49; C98 10.66 7.74 12.53; C99 10.59 8.72 13.57; C100 10.93 10.16 13.30; C101 10.17 8.28 14.87; C102 10.06 9.20 16.05; C103 9.85 6.87 15.00; H104 10.98 6.76 12.88; H105 13.93 7.60 12.18; H106 10.74 10.83 14.14; H107 11.99 10.23 13.03; H108 10.31 10.56 12.48; H109 9.68 10.18 15.79; H110 11.04 9.32 16.53; H111 9.39 8.76 16.80; H112 9.42 6.58 15.95; H113 10.49 6.12 14.56; C114 7.90 9.26 12.40; O115 7.77 10.50 12.38; C116 7.13 7.97 14.74; O117 6.29 8.05 15.52; C118 7.93 6.26 12.49; O119 7.73 5.04 12.40"}, "notes_on_the_results": {"doubts": ["By the path's start, Ta36–N95 parted too. The energies include that.", "The single point of the surface before the step has a force of 0.10 eV/Å, where the run that made its structure had 0.03. That run had no spin, and the single point has moments.", "The single point of the path's start has a force of 0.17 eV/Å, where the run that made its structure had 0.03. That run had no spin, and the single point has moments.", "The single point of the saddle has a force of 0.26 eV/Å, where the run that made its structure had 0.03. That run had no spin, and the single point has moments.", "The single point of the path's end has a force of 0.20 eV/Å, where the run that made its structure had 0.02. That run had no spin, and the single point has moments."]}}, {"sort": "scission of its Ru–CO bond", "equation": "Ru(dmbd)(CO)₃ → Ru(dmbd)(CO)₂* + CO*", "reacting_bonds": {"where_the_path's_search_began": "with only the ligand brought to a Ta atom bonded to five N", "bonds_to_break": ["Ru97–C114"], "pairs_that_the_search_drew_together": ["C114–Ta65"]}, "outcome": "One saddle was found on the path. The product has a lower form, which a learned potential found and DFT relaxed, and the way to it wasn't calculated. The reaction energy is that form's.", "doubts": ["Some of these results are doubtful; see the notes after them."], "values": [{"quantity": "barrier, from the bound molecule to the highest saddle", "eV": {"r²SCAN+rVV10": 1.05, "optB88-vdW": 0.86, "rev-vdW-DF2": 0.66, "RPBE": 0.8}, "agreement": "The slab's 3 methods with dispersion span 0.39 eV, or 37% of r²SCAN+rVV10's value."}, {"quantity": "energy of the highest saddle, from the reactants apart", "eV": {"r²SCAN+rVV10": -2.49, "optB88-vdW": -2.16, "rev-vdW-DF2": -1.95, "RPBE": 0.07}, "agreement": "The slab's 3 methods with dispersion agree on the sign, and span 0.54 eV, or 22% of r²SCAN+rVV10's value. RPBE, without dispersion, has the opposite sign to r²SCAN+rVV10."}, {"quantity": "reaction energy with all the products on the surface, from the reactants apart", "eV": {"r²SCAN+rVV10": -2.95, "optB88-vdW": -2.69, "rev-vdW-DF2": -2.47, "RPBE": -0.33}, "agreement": "The slab's 3 methods with dispersion agree on the sign, and span 0.48 eV, or 16% of r²SCAN+rVV10's value. RPBE, without dispersion, has the same sign as r²SCAN+rVV10."}], "notes": ["Where two minima follow each other on the path, the saddle between them wasn't located. They can differ in conformation or in bonding.", "In optB88-vdW the atoms' moments differ much from r²SCAN+rVV10's in the surface before the step, the path's start, the saddle, intermediate 1, the path's end and the settled product.", "In rev-vdW-DF2 the atoms' moments differ much from r²SCAN+rVV10's in the surface before the step, the path's start, the saddle, intermediate 1, the path's end and the settled product.", "In RPBE the atoms' moments differ much from r²SCAN+rVV10's in the surface before the step, the path's start, the saddle, intermediate 1, the path's end and the settled product."], "states": [{"state": "the saddle", "is": "a saddle", "energy_eV": -2.49, "lengths_Å": {"Ru97–C114": 2.5, "C114–Ta65": 2.06}, "imaginary_wavenumber_per_cm": 21, "bonded_neighbours_Å": {"Ta65": "C114 2.06, N81 2.10, N84 2.17, N93 2.32, N96 2.34, N49 2.45", "Ru97": "C118 1.88, C116 1.89, C103 2.17, C101 2.22, C98 2.23, C99 2.26, C114 2.50", "C114": "O115 1.18, Ta65 2.06, Ru97 2.50"}, "bader_charges_e": {"Ta65": 2.09, "Ru97": 0.69, "C114": 0.51, "sum over the atoms from the gas": -1.92}, "moments_muB": {"cell": -0.1, "Ta65": 0.15, "Ru97": 0.0, "C114": 0.05}, "work_function_eV": 3.58, "dipole_e_Å": 0.13, "other_bonds_since_the_reactants": "Ta69–C116, Ta69–C118, Ta70–C118, Ta70–O119, Ta72–C116 and Ta72–O117 formed"}, {"state": "the settled product", "bonded_neighbours_Å": {"Ta65": "C114 2.08, N81 2.16, N84 2.22, N96 2.26, N93 2.30, N49 2.35", "Ru97": "C116 1.84, C118 1.96, C101 2.20, C99 2.21, C98 2.24, C103 2.25, Ta73 2.93", "C114": "O115 1.15, Ta65 2.08"}, "bader_charges_e": {"Ta65": 1.96, "Ru97": 0.49, "C114": 0.77}, "moments_muB": {"cell": 0.17, "Ta65": 0.01, "Ru97": 0.0, "C114": 0.01}, "work_function_eV": 3.68, "dipole_e_Å": 0.02}], "notes_on_the_results": {"doubts": ["Its top has no imaginary vibration among the atoms that were moved, so it's very flat, or needs more of the face to move.", "Another proposed path, which might be lower, came to nothing in DFT. The path has a hump, at which no saddle was found.", "The single point of the surface before the step has a force of 0.10 eV/Å, where the run that made its structure had 0.03. That run had no spin, and the single point has moments.", "The single point of the path's start has a force of 0.21 eV/Å, where the run that made its structure had 0.02. That run had no spin, and the single point has moments.", "The program warned of the electronic state or energy of the path's start (changed order).", "The single point of the saddle has a force of 0.21 eV/Å, where the run that made its structure had 0.02. That run had no spin, and the single point has moments.", "The single point of intermediate 1, whose energy is the one used, lies 0.06 eV below the run that made its structure, so the two are probably in different electronic states.", "The single point of the path's end has a force of 0.19 eV/Å, where the run that made its structure had 0.03. That run had no spin, and the single point has moments.", "The single point of the settled product, whose energy is the one used, lies 0.05 eV below the run that made its structure, so the two are probably in different electronic states."]}}, {"sort": "a reaction in which its C bonds to the face's N", "equation": "Ru(dmbd)(CO)₃ → RuC₉H₁₀O₃*, with new covalent bonds", "reacting_bonds": {"where_the_path's_search_began": "as in a pose that reacted while it was relaxed", "bonds_to_form": ["C118–N81"], "pairs_that_the_search_drew_together": ["C118–Ta65", "O119–Ta66", "O115–Ta68"]}, "outcome": "One saddle was found on the path.", "doubts": ["Some of these results are doubtful; see the notes after them."], "values": [{"quantity": "barrier, from the bound molecule to the highest saddle", "eV": {"optB88-vdW": 1.47, "rev-vdW-DF2": 1.22, "RPBE": 1.29}}, {"quantity": "energy of the highest saddle, from the reactants apart", "eV": {"optB88-vdW": -1.55, "RPBE": 0.56}}, {"quantity": "reaction energy with all the products on the surface, from the reactants apart", "eV": {"r²SCAN+rVV10": -2.93, "optB88-vdW": -2.48, "rev-vdW-DF2": -2.29, "RPBE": -0.4}, "agreement": "The slab's 3 methods with dispersion agree on the sign, and span 0.64 eV, or 22% of r²SCAN+rVV10's value. RPBE, without dispersion, has the same sign as r²SCAN+rVV10."}], "notes": ["Where two minima follow each other on the path, the saddle between them wasn't located. They can differ in conformation or in bonding.", "In optB88-vdW the atoms' moments differ much from r²SCAN+rVV10's in the surface before the step, intermediate 1, the saddle and the path's end.", "In rev-vdW-DF2 the atoms' moments differ much from r²SCAN+rVV10's in the surface before the step, intermediate 1, the saddle and the path's end.", "In RPBE the atoms' moments differ much from r²SCAN+rVV10's in the surface before the step, intermediate 1, the saddle and the path's end."], "states": [{"state": "the saddle", "is": "a saddle", "lengths_Å": {"C118–N81": 1.87, "C118–Ta65": 2.13, "O119–Ta66": 2.08, "O115–Ta68": 2.27}, "imaginary_wavenumber_per_cm": 376, "bonded_neighbours_Å": {"Ta65": "C118 2.13, N93 2.23, N81 2.31, N84 2.32, N49 2.35, N96 2.38", "Ta66": "O119 2.08, N82 2.23, N50 2.25, N94 2.25, N93 2.31, N81 2.40, C118 2.39", "Ta68": "N52 2.19, N83 2.21, N84 2.22, N95 2.26, N96 2.30, O115 2.27", "N81": "C118 1.87, Ta70 2.04, Ta69 2.13, Ta65 2.31, Ta66 2.40", "O115": "C114 1.19, Ta68 2.27", "C118": "O119 1.29, N81 1.87, Ru97 2.10, Ta65 2.13, Ta66 2.39", "O119": "C118 1.29, Ta66 2.08"}, "bader_charges_e": {"Ta65": 1.84, "Ta68": 1.92, "N81": -1.45, "O115": -1.28, "C118": 0.37, "O119": -1.23, "sum over the atoms from the gas": -1.2}, "moments_muB": {"cell": 0.39, "Ta65": 0.0, "Ta66": 0.0, "Ta68": 0.0, "N81": 0.0, "O115": 0.0, "C118": 0.0, "O119": 0.0}, "work_function_eV": 3.04, "dipole_e_Å": 0.54, "other_bonds_since_the_reactants": "Ta69–O117 formed"}, {"state": "the path's end", "is": "a minimum", "energy_eV": -2.93, "lengths_Å": {"C118–N81": 1.42, "C118–Ta65": 2.25, "O119–Ta66": 1.92, "O115–Ta68": 2.24}, "bonded_neighbours_Å": {"Ta65": "N84 2.25, N93 2.25, N96 2.29, N49 2.32, C118 2.25", "Ta66": "O119 1.92, N93 2.22, N94 2.26, N82 2.29, N50 2.33, C118 2.33", "Ta68": "N52 2.19, N83 2.20, N96 2.24, N84 2.24, N95 2.28, O115 2.24", "N81": "C118 1.42, Ta70 2.07, Ta69 2.08", "O115": "C114 1.20, Ta68 2.24", "C118": "N81 1.42, O119 1.43, Ru97 2.22, Ta65 2.25, Ta66 2.33", "O119": "C118 1.43, Ta66 1.92"}, "bader_charges_e": {"Ta65": 1.77, "Ta66": 1.95, "Ta68": 1.98, "N81": -1.35, "O115": -1.29, "C118": 0.27, "O119": -1.09, "sum over the atoms from the gas": -1.11}, "moments_muB": {"cell": -0.23, "Ta65": 0.0, "Ta66": 0.0, "Ta68": 0.01, "N81": 0.0, "O115": 0.0, "C118": 0.0, "O119": 0.0}, "work_function_eV": 3.33, "dipole_e_Å": 0.31, "other_bonds_since_the_reactants": "Ta66–C118 formed, and Ta38–N81, Ta65–N81 and Ta66–N81 parted"}], "notes_on_the_results": {"doubts": ["The single point of the surface before the step has a force of 0.10 eV/Å, where the run that made its structure had 0.03. That run had no spin, and the single point has moments.", "The single point of the path's start has a force of 0.18 eV/Å, where the run that made its structure had 0.03. That run had no spin, and the single point has moments.", "The single point of intermediate 1 has a force of 0.21 eV/Å, where the run that made its structure had 0.03. That run had no spin, and the single point has moments.", "The program warned of the electronic state or energy of intermediate 1 (changed order).", "The single point of the saddle has a force of 0.10 eV/Å, where the run that made its structure had 0.03. That run had no spin, and the single point has moments.", "The single point of the path's end has a force of 0.19 eV/Å, where the run that made its structure had 0.03. That run had no spin, and the single point has moments."]}}, {"sort": "scission of one of its C–H bonds at the face's N", "equation": "Ru(dmbd)(CO)₃ → C₉H₉O₃Ru* + H*, by C–H scission, with the H going to the face's N", "reacting_bonds": {"where_the_path's_search_began": "at a C bonded to one C, two H and one Ru, with the molecule's H brought to an N atom bonded to five Ta, and its C to a Ta atom bonded to five N", "bonds_to_form": ["H104–N89"], "bonds_to_break": ["C98–H104"], "pairs_that_the_search_drew_together": ["C98–Ta74"]}, "outcome": "One saddle was found on the path.", "doubts": ["Some of these results are doubtful; see the notes after them."], "values": [{"quantity": "barrier, from the bound molecule to the highest saddle", "eV": {"r²SCAN+rVV10": 1.94, "optB88-vdW": 1.88, "rev-vdW-DF2": 1.53, "RPBE": 2.03}, "agreement": "The slab's 3 methods with dispersion span 0.41 eV, or 21% of r²SCAN+rVV10's value."}, {"quantity": "energy of the highest saddle, from the reactants apart", "eV": {"optB88-vdW": -1.14, "rev-vdW-DF2": -1.08, "RPBE": 1.3}}, {"quantity": "reaction energy with all the products on the surface, from the reactants apart", "eV": {"r²SCAN+rVV10": -2.49, "optB88-vdW": -2.12, "rev-vdW-DF2": -1.95, "RPBE": 0.22}, "agreement": "The slab's 3 methods with dispersion agree on the sign, and span 0.54 eV, or 22% of r²SCAN+rVV10's value. RPBE, without dispersion, has the opposite sign to r²SCAN+rVV10."}], "notes": ["In optB88-vdW the atoms' moments differ much from r²SCAN+rVV10's in the surface before the step, the path's start, the saddle and the path's end.", "In rev-vdW-DF2 the atoms' moments differ much from r²SCAN+rVV10's in the surface before the step, the path's start, the saddle and the path's end.", "In RPBE the atoms' moments differ much from r²SCAN+rVV10's in the surface before the step, the path's start, the saddle and the path's end."], "states": [{"state": "the saddle", "is": "a saddle", "lengths_Å": {"H104–N89": 1.26, "C98–H104": 1.53, "C98–Ta74": 2.25}, "angles_deg": {"C98–H104–N89": 162}, "imaginary_wavenumber_per_cm": 1327, "bonded_neighbours_Å": {"Ta74": "H104 2.08, N86 2.09, N90 2.12, N58 2.25, N85 2.32, N89 2.39, C98 2.25", "N89": "H104 1.26, Ta77 2.21, Ta73 2.24, Ta78 2.24, Ta74 2.39, Ta46 2.44", "C98": "H105 1.09, C99 1.46, Ta74 2.25, Ru97 2.34", "H104": "N89 1.26, Ta74 2.08"}, "bader_charges_e": {"Ta74": 2.08, "N89": -1.7, "C98": -0.64, "H104": 0.34, "sum over the atoms from the gas": -1.54}, "moments_muB": {"cell": 0.4, "Ta74": 0.0, "N89": 0.0, "C98": 0.0, "H104": 0.0}, "work_function_eV": 3.52, "dipole_e_Å": 0.13, "other_bonds_since_the_reactants": "Ta71–C118, Ta71–O119, Ta75–C114, Ta75–C118, Ta79–C114 and Ta79–O115 formed"}, {"state": "the path's end", "is": "a minimum", "energy_eV": -2.49, "lengths_Å": {"H104–N89": 1.03, "C98–H104": 2.63, "C98–Ta74": 2.18}, "bonded_neighbours_Å": {"Ta74": "N90 2.13, N85 2.25, N86 2.29, N89 2.33, N58 2.39, C98 2.18", "N89": "H104 1.03, Ta77 2.20, Ta73 2.26, Ta78 2.28, Ta74 2.33", "C98": "H105 1.10, C99 1.44, Ta74 2.18, Ru97 2.33", "H104": "N89 1.03"}, "bader_charges_e": {"Ta74": 2.01, "N89": -1.52, "C98": -0.56, "H104": 0.35, "sum over the atoms from the gas": -1.53}, "moments_muB": {"cell": 1.58, "Ta74": -0.01, "N89": 0.0, "C98": 0.0, "H104": 0.0}, "work_function_eV": 3.47, "dipole_e_Å": 0.18, "other_bonds_since_the_reactants": "Ta71–C118, Ta71–O119, Ta75–C114, Ta75–C118, Ta79–C114 and Ta79–O115 formed, and Ta46–N89 parted"}], "notes_on_the_results": {"doubts": ["The single point of the surface before the step has a force of 0.10 eV/Å, where the run that made its structure had 0.03. That run had no spin, and the single point has moments.", "The single point of the path's start has a force of 0.22 eV/Å, where the run that made its structure had 0.03. That run had no spin, and the single point has moments.", "The single point of the saddle has a force of 0.13 eV/Å, where the run that made its structure had 0.03. That run had no spin, and the single point has moments.", "The single point of the path's end has a force of 0.15 eV/Å, where the run that made its structure had 0.03. That run had no spin, and the single point has moments."]}}], "other_sorts_that_were_searched": [{"sort": "scission of its Ru–dmbd bond", "equation": "Ru(dmbd)(CO)₃ → Ru(CO)₃* + dmbd*", "outcome": "The potential ranked it behind those above, so DFT didn't follow it."}], "rates": {"about": "Rates are by transition-state theory, from each named method's energies on r²SCAN+rVV10's structures, with a value for each temperature. The spread is the range of the methods' logarithms. rev-vdW-DF2 and optB88-vdW are close kin, so their agreement shows little. Gases are ideal, with their translation, rigid rotation, symmetry number and spin. Calculated vibrations are r²SCAN+rVV10's harmonic ones, of the whole molecule and of the surface's light atoms that it engages. A small imaginary one counts as real, and any under 50 cm⁻¹ is raised to that. Estimated vibrations come from a rule of ours, which turns a gas's rigid motions into soft vibrations and is fitted to calculated ones, so their prefactors are only typical ones. On 919 calculated states, most of them outside that fit, it misses the free energy's thermal part by 12% on average (about 13-fold in a rate at 280 °C), and by far more with bulky ligands, so it's shifted to match a like calculated state where there is one. Every site is taken to cover 0.2 nm², to match the calculated one, to ignore its neighbours and to trap each molecule that strikes it while it's empty. Desorption follows from that by detailed balance. “At once” marks a constant over kT/h, about 10¹³ s⁻¹, where this theory fails and no spread is given. A reaction's rate is how fast an unreacted site is converted for good, if that were its only reaction. A product can fall back until its by-product leaves, or until a further step uses it up, which is assumed to take a second. Only the time that a site spends unreacted is counted, so a rate can exceed that step's. An H atom that splits off an arriving molecule on a metal is assumed not to return. The rate includes the wait for a molecule, so it can't exceed the collisions, and methods that all reach that limit may still differ on the barrier. Tunnelling, other conformers and a weakly bound molecule's free gliding are left out, so the spread isn't the whole error. These are single steps on an ideal face, and not rates of growth.", "celsius": [150, 250, 350, 450], "gas_pressure_Pa": 10, "log10_collisions_with_a_site_per_second": [4.2, 4.1, 4.1, 4.1], "the_whole_molecule": {"vibrations": "calculated", "entropy_of_adsorption_J_per_mol_K_at_250_C_and_1_bar": -248, "desorption": {"log10_rate_constant_per_second": {"r²SCAN+rVV10": [-21.4, -13.3, -7.8, -3.9], "rev-vdW-DF2": [-10.3, -4.3, -0.3, 2.6], "optB88-vdW": [-15.1, -8.2, -3.5, -0.2], "spread": [11.1, 9.0, 7.5, 6.5]}}, "log10_share_of_sites_taken_if_it_did_not_react": {"r²SCAN+rVV10": [0.0, 0.0, 0.0, 0.0], "rev-vdW-DF2": [0.0, 0.0, 0.0, 0.0], "optB88-vdW": [0.0, 0.0, 0.0, 0.0], "spread": [0.0, 0.0, 0.0, 0.0]}}, "reactions": [{"equation": "Ru(dmbd)(CO)₃ → C₉H₉O₃Ru* + H*, by C–H scission, on the face's metal atoms", "note": "By r²SCAN+rVV10 at 150 °C its H could return within a second, so its rate holds only if that H is carried off.", "vibrations": "calculated and estimated", "over_its_transition_state_from_the_bound_molecule": {"log10_rate_constant_per_second": {"r²SCAN+rVV10": [-0.9, 1.8, 3.7, 5.1], "rev-vdW-DF2": [4.1, 5.9, 7.2, 8.1], "optB88-vdW": [1.6, 3.9, 5.4, 6.6], "spread": [5.0, 4.1, 3.5, 3.0]}}, "log10_reverse_rate_constant_per_second": {"r²SCAN+rVV10": [2.2, 4.3, 5.7, 6.7], "rev-vdW-DF2": [2.6, 4.6, 6.0, 6.9], "optB88-vdW": [2.6, 4.6, 6.0, 6.9], "spread": [0.4, 0.3, 0.3, 0.2]}, "log10_chance_that_a_colliding_molecule_reacts_before_it_leaves": {"r²SCAN+rVV10": [0.0, 0.0, 0.0, 0.0], "rev-vdW-DF2": [0.0, 0.0, 0.0, 0.0], "optB88-vdW": [0.0, 0.0, 0.0, 0.0], "spread": [0.0, 0.0, 0.0, 0.0]}, "log10_rate_per_site_per_second_if_it_were_the_only_reaction": {"r²SCAN+rVV10": [-0.9, 1.8, 3.6, 4.0], "rev-vdW-DF2": [3.9, 4.1, 4.1, 4.1], "optB88-vdW": [1.6, 3.7, 4.1, 4.1], "spread": [4.8, 2.3, 0.5, 0.1]}}, {"equation": "Ru(dmbd)(CO)₃ → Ru(dmbd)(CO)₂* + CO*", "note": "By r²SCAN+rVV10 at 150 °C its product mostly falls back, so its rate rests on the assumed further step, and would be higher if that is quicker, as when its parts move apart on the metal or one of them desorbs.", "vibrations": "calculated and estimated", "over_its_transition_state_from_the_bound_molecule": {"log10_rate_constant_per_second": {"r²SCAN+rVV10": [1.8, 4.0, 5.6, 6.7], "rev-vdW-DF2": [6.4, 7.8, 8.7, 9.4], "optB88-vdW": [4.1, 5.9, 7.1, 8.0], "spread": [4.6, 3.8, 3.1, 2.7]}}, "log10_rate_per_site_per_second_if_it_were_the_only_reaction": {"r²SCAN+rVV10": [-6.8, -5.4, -4.4, -3.7], "rev-vdW-DF2": [-0.7, -0.6], "optB88-vdW": [-3.6, -2.2, -1.8]}}, {"equation": "Ru(dmbd)(CO)₃ → RuC₉H₁₀O₃*, with new covalent bonds", "note": "By r²SCAN+rVV10 at 150 °C its product mostly falls back, so its rate rests on the assumed further step, and would be higher if that is quicker.", "vibrations": "calculated and estimated", "over_its_transition_state_from_the_bound_molecule": {"log10_rate_constant_per_second": {"rev-vdW-DF2": [-0.2, 2.4, 4.2, 5.6], "optB88-vdW": [-3.2, 0.0, 2.2, 3.8]}}, "log10_rate_per_site_per_second_if_it_were_the_only_reaction": {"r²SCAN+rVV10": [-7.0, -5.5, -4.5, -3.8], "rev-vdW-DF2": [-3.5, -2.7, -2.1, -1.8], "optB88-vdW": [-6.0, -4.7, -3.9, -3.3], "spread": [3.5, 2.4, 2.0]}}, {"equation": "Ru(dmbd)(CO)₃ → C₉H₉O₃Ru* + H*, by C–H scission, with the H going to the face's N", "note": "By r²SCAN+rVV10 at 150 °C its product mostly falls back, so its rate rests on the assumed further step, and would be higher if that is quicker.", "vibrations": "calculated and estimated", "over_its_transition_state_from_the_bound_molecule": {"log10_rate_constant_per_second": {"r²SCAN+rVV10": [-8.1, -4.0, -1.2, 0.9], "rev-vdW-DF2": [-3.3, -0.1, 2.1, 3.7], "optB88-vdW": [-7.5, -3.4, -0.7, 1.3], "spread": [4.8, 3.9, 3.3]}}, "log10_rate_per_site_per_second_if_it_were_the_only_reaction": {"r²SCAN+rVV10": [-12.2, -9.7, -8.1, -6.9], "rev-vdW-DF2": [-7.6, -6.0, -4.2], "optB88-vdW": [-10.4, -8.3, -6.8, -5.8]}}]}, "notes_on_the_results": {"doubts": ["The face has rearranged under the bound molecule, in that 1 of its Ta–N bonds parted. The binding includes that, and no barrier to it was searched for.", "The bound molecule has a bond far longer than in the gas (Ru–C, by 47%), so it's only loosely called whole. Its binding, and the barriers that count from it, are those of a molecule that has already opened or partly come apart.", "The single point of the surface alone has a force of 0.10 eV/Å, where the run that made its structure had 0.03. That run had no spin, and the single point has moments.", "The single point of the bound molecule, whose energy is the one used, lies 0.07 eV below the run that made its structure, so the two are probably in different electronic states."]}, "run_times": ["placing of the adsorbate's starts, by geometry alone: 7 s on 4 vCPUs (Intel Xeon).", "relaxations with a learned potential, and not DFT, 2 runs (119 atoms): 3 to 48 s each on one shared H100.", "anneals by molecular dynamics, and relaxations with a learned potential, and not DFT, 5 runs (119 atoms): 26 to 72 s each on one shared H100.", "search for poses with the learned potential PET-MAD-S 1.6.0 and D3 (119 atoms): 1,194 s on 16 vCPUs (Intel Xeon).", "r²SCAN+rVV10 relaxation, with the learned potential PET-MAD choosing the steps, 12 runs (96 to 119 atoms): 387 to 6,369 s each on 16 vCPUs (AMD EPYC, Intel Xeon).", "r²SCAN+rVV10 single point, with a search for lower electronic states, 19 runs (96 to 119 atoms): 3,287 to 13,588 s each on 32 vCPUs (AMD EPYC, Intel Xeon).", "r²SCAN+rVV10 relaxation of a molecule in the DFT code, with the learned potential PET-MAD choosing the steps (23 atoms): 43 s on 16 vCPUs (AMD EPYC).", "r²SCAN+rVV10 single point of a molecule in the DFT code, with a search for lower electronic states (23 atoms): 45 s on 16 vCPUs (AMD EPYC).", "search for the step's paths with the learned potential PET-MAD and D3(BJ), 4 runs (119 atoms): 1,935 to 4,453 s each on 32 vCPUs (AMD EPYC, Intel Xeon).", "r²SCAN+rVV10 search for saddles and their ends in the DFT code, with the learned potential PET-MAD choosing the steps, 4 runs (119 atoms): 4,872 to 39,118 s each on 32 vCPUs (AMD EPYC, Intel Xeon).", "rev-vdW-DF2 single point, with a search for lower electronic states, 13 runs (96 to 119 atoms): 501 to 1,234 s each on 32 vCPUs (AMD EPYC, Intel Xeon).", "optB88-vdW single point, with a search for lower electronic states, 13 runs (96 to 119 atoms): 477 to 2,550 s each on 32 vCPUs (AMD EPYC, Intel Xeon).", "RPBE single point, with a search for lower electronic states, 13 runs (96 to 119 atoms): 717 to 3,724 s each on 32 vCPUs (AMD EPYC, Intel Xeon).", "rev-vdW-DF2 single point of a molecule in the DFT code, with a search for lower electronic states (23 atoms): 19 s on 16 vCPUs (AMD EPYC).", "optB88-vdW single point of a molecule in the DFT code, with a search for lower electronic states (23 atoms): 19 s on 16 vCPUs (AMD EPYC).", "RPBE single point of a molecule in the DFT code, with a search for lower electronic states (23 atoms): 17 s on 16 vCPUs (AMD EPYC).", "r²SCAN+rVV10 single point, with a search for lower electronic states (119 atoms): 5,851 s on 60 vCPUs (AMD EPYC).", "rev-vdW-DF2 single points on 3 structures in the DFT code, with a search for lower electronic states (119 atoms): 1,574 s on 32 vCPUs (AMD EPYC).", "optB88-vdW single points on 3 structures in the DFT code, with a search for lower electronic states (119 atoms): 2,289 s on 32 vCPUs (AMD EPYC).", "RPBE single points on 3 structures in the DFT code, with a search for lower electronic states (119 atoms): 3,919 s on 32 vCPUs (AMD EPYC).", "r²SCAN+rVV10 force constants by finite differences in the DFT code, 35 runs (23 to 119 atoms): 676 to 6,272 s each on 16 vCPUs (AMD EPYC, Intel Xeon)."]}